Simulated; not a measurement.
{"formula": "BaFeN2", "space_group": "Cmce", "property": "surface energy and band edges", "of": {"face": "(1 3 0)", "termination": "Ba, with N at 0.55 Å, Fe at 1.08 Å, N at 1.42 Å and Ba at 1.63 Å beneath it as cut"}, "method": {"name": "r²SCAN on a slab, with HSE06 for the band edges that are marked so", "program": "dft", "known_error": "Magnets with a gap are untested, and on ten faces of other crystals ionisation energies were on average 0.8 eV too low in r²SCAN and 0.4 eV off in HSE06, and up to 1.7 and 1.1 too low."}, "notes": ["The slab was started in the crystal's magnetic order, and no other was tried at the face.", "The band edges are the crystal's own, and leave out the face's states in the gap.", "The moments are sizes, for each element's outermost atoms, however deep those lie. Each is within a sphere whose radius is about 0.4 of its atom's shortest bond, so a change in that bond at the face changes the value by that alone.", "The cut isn't flat, but goes round some atoms.", "The cut breaks 20.0 Ba–N (2.84 to 3.38 Å) and 2.5 Fe–N (1.84 Å) bonds per nm², besides 7.5 Ba–N (3.42 Å) contacts, for the two new faces together.", "The slab's atoms weren't shaken in DFT, so any distortion that orders the orbitals at the face may have been missed. In our tests with a U on six faces whose ions have a choice of orbitals, shaking lowered two surface energies, by 12 and 23%.", "The slab is bare and stoichiometric. A learned potential (PET-OMat) chose its cut and starting positions, from which r²SCAN relaxed it, with its middle held. A reconstruction may have been missed.", "The remaining notes are on the crystal's structure and ground state.", "r²SCAN can choose the wrong magnetic order, or give one to a crystal that really has none."], "caution": "Some of these results are doubtful; see the notes after them.", "structure": {"cell": {"a": 5.784, "b": 11.34, "c": 7.709}, "sites": [["Ba", "8f", 0, 0.1609, 0.0619], ["Fe", "8f", 0, 0.0508, 0.6353], ["N", "8e", 0.25, 0.4002, 0.25], ["N", "8f", 0, 0.1092, 0.4111]], "relaxed_in": "r²SCAN", "starting_structure": "a calculated one, made by putting other elements into a structure from the Materials Project or the Crystallography Open Database and relaxing it with the learned potential PET-OMat", "slab": {"atoms": 96, "thickness_A": 19.0, "surface_cell": {"a": 7.71, "b": 10.36, "gamma": 90.0}}}, "values": {"surface_energy_J_per_m2": 0.82, "ionisation_energy_eV": 1.63, "electron_affinity_eV": 1.14, "ionisation_energy_hse06_eV": 2.08, "electron_affinity_hse06_eV": 0.63, "gap_at_face_eV": 0.28, "empty_surface_states_below_conduction_bottom_eV": 0.21, "tensile_surface_stress_averaged_over_directions_N_per_m": 0.5, "outer_atoms_move_out_from_slab_middle_A": {"Ba": -0.16}, "moment_within_spheres_of_topmost_atoms_μB": {"Fe": 1.63}, "their_moment_within_spheres_in_the_crystal_μB": {"Fe": 2.51}}, "ground_state": {"method": "r²SCAN", "program": "dft", "energy_above_hull_meV_per_atom": 0, "magnetic_order": "antiferromagnetic"}, "notes_on_the_results": {"notes": ["The ionisation energy lies outside the usual range, so it may be wrong.", "Relaxing moves N atoms by up to 1.0 Å, so the values are of a face that has rearranged, and may no longer end as it was cut.", "The lowest of the face's empty states lies only 1.35 eV under the vacuum level, and so may reach well outside the face.", "The remaining notes are on the crystal's structure and ground state.", "Learned potentials relaxed some other structures of this formula and put them higher, and DFT didn't calculate them, so one may still be lower.", "In its magnetic order, a distortion shifts atoms by up to 0.06 Å, which is averaged out in the structure that is given.", "Without a U, the gap in r²SCAN of a compound with moments on an open d shell can be several times too narrow."]}, "run_times": {"this_property": ["The learned potential PET-OMat, first guess at the structure, which DFT may not use (16 atoms): 10 s on 4 vCPUs (AMD EPYC).", "The learned potential PET-OMat, screening and relaxations of candidate slabs, 3 runs (at most 96 atoms): from 1.7 min (1 face) to 5.3 min (13 faces) on 16 vCPUs, summing to 9.5 min.", "r²SCAN relaxation in a fixed cell, 11 runs (spin-polarised, cell with vacuum): from 68 s (48 atoms, 12 k-points, 7 steps) to 6.5 min (48 atoms, 35 k-points, 7 steps) on 16 vCPUs, summing to 33 min.", "r²SCAN single point, 19 runs (spin-polarised): from 22 s (32 atoms, 9 k-points, cell with vacuum) to 4.4 min (16 atoms, 960 k-points) on 16 vCPUs, summing to 30 min.", "HSE06 single point with band energies (16 atoms, 36 k-points, bands at 8 k-points, spin-polarised): 1.8 min on 16 vCPUs (Intel Xeon).", "r²SCAN single point with band energies (16 atoms, 36 k-points, bands at 1 k-point, spin-polarised): 42 s on 4 vCPUs (Intel Xeon).", "r²SCAN single point with band energies, 5 runs (spin-polarised): from 8 s (16 atoms, 90 k-points, bands at 1 k-point) to 8.6 min (96 atoms, 12 k-points, bands at 17 k-points, cell with vacuum) on 16 vCPUs, summing to 17 min.", "HSE06 single point, 5 runs (spin-polarised, cell with vacuum): from 4.5 min (32 atoms, 9 k-points) to 27 min (64 atoms, 6 k-points) on 16 vCPUs (Intel Xeon), summing to 53 min.", "Together these used 39 vCPU-hours.", "These runs were for 5 cuts of its faces together."]}}